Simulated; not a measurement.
{"series": "NH3* → NH2* + H* on Mo(110)", "what_changes": "the layer that covers the face", "about": "These values are gathered from the members' own records, and the series may have further members that aren't given here. A pair of members is compared in the methods that have both. The methods disagree on it if two put it in opposite orders, each by more than any stated margin, and it's otherwise too close to tell if one is within that margin. Signs are counted likewise. A percentage is null where the mean size is within the margin. Agreement between methods doesn't show that they're right.", "quantities": [{"quantity": "the top above the free molecule, in eV", "methods_and_checks": ["Plane-wave PAW DFT. rev-vdW-DF2 made the structures and vibrations, from starts that learned potentials proposed, and r²SCAN+rVV10, optB88-vdW and RPBE are single points on those structures. optB88-vdW is close kin to rev-vdW-DF2, so their agreement shows little. RPBE has no dispersion, so it binds large fragments too weakly, to the slab and to each other. A star marks what is adsorbed. Energies are electronic, with no zero-point energy unless they say so. PET-MAD ran with D3 dispersion. A covered cell keeps its whole layer, and no barrier to getting through that is counted. Against 15 barriers of small molecules on Ru, Rh, Ir and NiAl, derived from measurements (three are those of functionals that match molecular beams, one of them RPBE), the mean absolute error was 0.41 eV (46% of the mean size) in rev-vdW-DF2, 0.50 (55%) in r²SCAN+rVV10, 0.35 (39%) in optB88-vdW and 0.16 (18%) in RPBE. On average rev-vdW-DF2 put the 7 from the gas 0.56 eV (77%) too low, the 5 splittings on the surface 0.29 eV (31%) too low and the 3 recombinations 0.28 eV (22%) too high. In rev-vdW-DF2, 29 differences between them of over 0.2 eV (0.87 on average) were 58% off, and 86% had the right sign. So rev-vdW-DF2 missed our pass mark (0.2 eV and 25%, with differences under 50% off and 85% right in sign). RPBE met it. Trends between faces are barely tested. No measured case had a halogen, a precursor or a large ligand, or was on Mo or a silicide. That check is of clean faces. Among spectators only two values were checked, water's binding among O on Ru and CO's barrier to burning among O on Rh (with 0.44 of a layer, against the measured 0.5), and the mean absolute error was 0.18 eV (20% of the mean size) in rev-vdW-DF2, 0.33 (37%) in r²SCAN+rVV10, 0.18 (21%) in optB88-vdW and 0.27 (30%) in RPBE. These are too few for a pass."], "members": [{"member": "none", "rev-vdW-DF2": -0.35, "r²SCAN+rVV10": -0.44, "optB88-vdW": -0.3, "RPBE": 0.26}, {"member": "C6H6*, 2 in the cell, or 1.1 a nm² (C6H6 is benzene, C6H6)", "note": "Its own record lists doubts.", "rev-vdW-DF2": -0.26, "r²SCAN+rVV10": -0.32, "optB88-vdW": -0.2, "RPBE": 0.39}, {"member": "PhEt*, 2 in the cell, or 1.1 a nm² (PhEt is ethylbenzene, C8H10)", "note": "Its own record lists doubts.", "rev-vdW-DF2": -0.26, "r²SCAN+rVV10": -0.33, "optB88-vdW": -0.21, "RPBE": 0.35}, {"member": "PhMe*, 2 in the cell, or 1.1 a nm² (PhMe is toluene, C7H8)", "note": "Its own record lists doubts.", "rev-vdW-DF2": -0.27, "r²SCAN+rVV10": -0.34, "optB88-vdW": -0.22, "RPBE": 0.35}, {"member": "(CH3)3CN*, 3 in the cell, or 1.7 a nm²", "note": "Its own record lists doubts.", "rev-vdW-DF2": -0.34, "r²SCAN+rVV10": -0.42, "optB88-vdW": -0.3, "RPBE": 0.27}, {"member": "(Cp)*, 3 in the cell, or 1.7 a nm² (Cp is cyclopentadienyl, C5H5)", "note": "Its own record lists doubts.", "rev-vdW-DF2": -0.16, "r²SCAN+rVV10": -0.23, "optB88-vdW": -0.12, "RPBE": 0.58}, {"member": "C6H6*, 3 in the cell, or 1.7 a nm² (C6H6 is benzene, C6H6)", "note": "Its own record lists doubts.", "rev-vdW-DF2": -0.2, "r²SCAN+rVV10": -0.25, "optB88-vdW": -0.15, "RPBE": 0.44}, {"member": "PhEt*, 3 in the cell, or 1.7 a nm² (PhEt is ethylbenzene, C8H10)", "note": "Its own record lists doubts.", "rev-vdW-DF2": -0.16, "r²SCAN+rVV10": -0.22, "optB88-vdW": -0.12, "RPBE": 0.5}, {"member": "acac*, 3 in the cell, or 1.7 a nm² (acac is acetylacetonate, C5H7O2)", "note": "Its own record lists doubts.", "rev-vdW-DF2": -0.24, "r²SCAN+rVV10": -0.35, "optB88-vdW": -0.1, "RPBE": 0.55}, {"member": "CH2CHCH2*, 2 in the cell, or 1.8 a nm²", "note": "Its own record lists doubts.", "rev-vdW-DF2": -0.3, "r²SCAN+rVV10": -0.39, "optB88-vdW": -0.25, "RPBE": 0.31}, {"member": "CH2CHCHCH2*, 2 in the cell, or 1.8 a nm²", "note": "Its own record lists doubts. ", "rev-vdW-DF2": -0.24, "r²SCAN+rVV10": -0.31, "optB88-vdW": -0.19, "RPBE": 0.43}, {"member": "(Cp)*, 4 in the cell, or 2.3 a nm² (Cp is cyclopentadienyl, C5H5)", "note": "Its own record lists doubts.", "rev-vdW-DF2": -0.19, "r²SCAN+rVV10": -0.24, "optB88-vdW": -0.19, "RPBE": 0.63}, {"member": "(EtCp)*, 4 in the cell, or 2.3 a nm² (EtCp is ethylcyclopentadienyl, C7H9)", "note": "Its own record lists doubts.", "rev-vdW-DF2": 0.03, "r²SCAN+rVV10": -0.02, "optB88-vdW": 0.08, "RPBE": 0.81}, {"member": "acac*, 4 in the cell, or 2.3 a nm² (acac is acetylacetonate, C5H7O2)", "note": "Its own record lists doubts. ", "rev-vdW-DF2": -0.25, "r²SCAN+rVV10": -0.45, "optB88-vdW": -0.06, "RPBE": 0.54}, {"member": "CH2CHCH2*, 3 in the cell, or 2.7 a nm²", "note": "Its own record lists doubts.", "rev-vdW-DF2": -0.03, "r²SCAN+rVV10": -0.08, "optB88-vdW": 0.0, "RPBE": 0.68}, {"member": "N(CH3)2*, 3 in the cell, or 2.7 a nm²", "note": "Its own record lists doubts.", "rev-vdW-DF2": -0.3, "r²SCAN+rVV10": -0.37, "optB88-vdW": -0.26, "RPBE": 0.32}, {"member": "(CH3)3CN*, 5 in the cell, or 2.9 a nm²", "note": "Its own record lists doubts.", "rev-vdW-DF2": -0.16, "r²SCAN+rVV10": -0.18, "optB88-vdW": -0.13, "RPBE": 0.64}, {"member": "Br*, 4 in the cell, or 3.6 a nm²", "note": "Its own record lists doubts.", "rev-vdW-DF2": -0.37, "r²SCAN+rVV10": -0.43, "optB88-vdW": -0.33, "RPBE": 0.32}, {"member": "PF3*, 4 in the cell, or 3.6 a nm²", "note": "Its own record lists doubts.", "rev-vdW-DF2": -0.6, "r²SCAN+rVV10": -0.64, "optB88-vdW": -0.55, "RPBE": 0.1}, {"member": "N(CH3)2*, 5 in the cell, or 4.5 a nm²", "note": "Its own record lists doubts. ", "rev-vdW-DF2": 0.19, "r²SCAN+rVV10": 0.12, "optB88-vdW": 0.19, "RPBE": 1.11}, {"member": "Cl*, 6 in the cell, or 5.3 a nm²", "note": "Its own record lists doubts. ", "rev-vdW-DF2": 0.04, "r²SCAN+rVV10": -0.01, "optB88-vdW": 0.08, "RPBE": 0.77}, {"member": "Br*, 7 in the cell, or 6.2 a nm²", "note": "Its own record lists doubts.", "rev-vdW-DF2": -0.11, "r²SCAN+rVV10": -0.16, "optB88-vdW": -0.08, "RPBE": 0.6}, {"member": "I*, 7 in the cell, or 6.2 a nm²", "note": "Its own record lists doubts.", "rev-vdW-DF2": 0.12, "r²SCAN+rVV10": 0.09, "optB88-vdW": 0.16, "RPBE": 0.92}, {"member": "CO*, 8 in the cell, or 7.1 a nm²", "note": "Its own record lists doubts. ", "rev-vdW-DF2": -0.37, "r²SCAN+rVV10": -0.54, "optB88-vdW": -0.38, "RPBE": 0.47}, {"member": "F*, 8 in the cell, or 7.1 a nm²", "note": "Its own record lists doubts. ", "rev-vdW-DF2": -0.1, "r²SCAN+rVV10": -0.27, "optB88-vdW": -0.03, "RPBE": 0.67}, {"member": "NH*, 8 in the cell, or 7.1 a nm²", "note": "Its own record lists doubts.", "rev-vdW-DF2": -0.09, "r²SCAN+rVV10": -0.15, "optB88-vdW": -0.05, "RPBE": 0.57}, {"member": "O*, 9 in the cell, or 8.0 a nm²", "note": "Its own record lists doubts.", "rev-vdW-DF2": -0.19, "r²SCAN+rVV10": -0.26, "optB88-vdW": -0.14, "RPBE": 0.53}, {"member": "Cl*, 10 in the cell, or 8.9 a nm²", "note": "Its own record lists doubts.", "rev-vdW-DF2": 0.85, "r²SCAN+rVV10": 0.78, "optB88-vdW": 0.93, "RPBE": 1.81}, {"member": "F*, 12 in the cell, or 10.7 a nm²", "note": "Its own record lists doubts. ", "rev-vdW-DF2": -0.36, "r²SCAN+rVV10": -0.32, "optB88-vdW": -0.3, "RPBE": 0.22}, {"member": "O*, 12 in the cell, or 10.7 a nm²", "note": "Its own record lists doubts. ", "rev-vdW-DF2": -0.18, "r²SCAN+rVV10": -0.25, "optB88-vdW": -0.12, "RPBE": 0.56}, {"member": "CO*, 14 in the cell, or 12.5 a nm²", "note": "Its own record lists doubts.", "rev-vdW-DF2": 0.12, "r²SCAN+rVV10": -0.24, "optB88-vdW": 0.38, "RPBE": 1.52}, {"member": "NH*, 14 in the cell, or 12.5 a nm²", "rev-vdW-DF2": 0.47, "r²SCAN+rVV10": 0.44, "optB88-vdW": 0.51, "RPBE": 1.22}], "agreement": {"margin": 0.05, "all methods but RPBE": {"on_each_member's_sign": {"agree": 26, "disagree": 1, "too_close_to_tell": 5}, "on_each_pair's_order": {"agree": 360, "disagree": 25, "too_close_to_tell": 111}}, "all methods": {"on_each_member's_sign": {"agree": 4, "disagree": 26, "too_close_to_tell": 2}, "on_each_pair's_order": {"agree": 341, "disagree": 43, "too_close_to_tell": 112}}, "r²SCAN+rVV10 against rev-vdW-DF2": {"on_each_member's_sign": {"agree": 28, "disagree": 1, "too_close_to_tell": 3}, "on_each_pair's_order": {"agree": 383, "disagree": 9, "too_close_to_tell": 104}, "mean_difference": -0.0788, "mean_absolute_difference_as_percent_of_the_mean_size": 32.9, "mean_absolute_difference_in_changes_between_members_as_percent_of_their_mean_size": 22.1}, "optB88-vdW against rev-vdW-DF2": {"on_each_member's_sign": {"agree": 27, "disagree": 0, "too_close_to_tell": 5}, "on_each_pair's_order": {"agree": 396, "disagree": 7, "too_close_to_tell": 93}, "mean_difference": 0.0566, "mean_absolute_difference_as_percent_of_the_mean_size": 23.2, "mean_absolute_difference_in_changes_between_members_as_percent_of_their_mean_size": 16.2}, "RPBE against rev-vdW-DF2": {"on_each_member's_sign": {"agree": 5, "disagree": 24, "too_close_to_tell": 3}, "on_each_pair's_order": {"agree": 385, "disagree": 9, "too_close_to_tell": 102}, "mean_difference": 0.741, "mean_absolute_difference_as_percent_of_the_mean_size": 300.0, "mean_absolute_difference_in_changes_between_members_as_percent_of_their_mean_size": 52.5}}}]}